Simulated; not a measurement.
{"formula": "Cu2CdGeTeSe3", "space_group": "Cm", "property": "point defect", "of": {"defect": "N on Se's site", "site": ["Se", "2a", 0.8868, 0, 0.7536]}, "method": {"name": "r²SCAN+rVV10 supercell at one k-point, searched from several starting structures in PBEsol, corrected for its size, and set against HSE06's band edges", "program": "VASP 6.6.1, with our DFT code for the band edges and the permittivity, and pydefect 0.10.1 for the correction", "known_error": "Twenty-four acceptors' levels were 0.26 eV from measured ones on average, and mostly too deep; formation energies were 0.5 eV off for Schottky and Frenkel pairs, nearly all in halides, and a like calculation of neutral oxygen vacancies was 0.8 eV off."}, "notes": ["Charges from +1 to −1 were calculated, in a supercell of 48 atoms whose images lie 10.8 Å apart. There, at one mean-value k-point, away from Γ, VASP relaxed eleven defect structures with PBEsol, and then, with r²SCAN+rVV10, the best at each charge that the defect held. A relaxation stops, often at its first step in the second functional, once it is predicted to gain under 4 meV more in the first or 8 meV in the second, and that gain is counted. One that runs out of steps may have up to 50 meV left. The size correction (after Kumagai and Oba) uses a static permittivity of 12.7 to 13.5 by axis, from our DFT code's perturbation theory with r²SCAN. That functional gives this crystal a direct gap of only 0.16 eV, so the permittivity is a rough one, from a coarse k-mesh that avoids the points of high symmetry. Of two sites it is on the one that is lowest at a charge of −1, by 0.10 eV in PBEsol. Its other charges were started only there, and on another site its levels may differ.", "N₂ is taken as no richer than at 1000 K and 1 bar, and all else is at 0 K.", "Only the nearest neighbours are listed, so longer bonds may be left out.", "The remaining notes are on the crystal's structure and ground state.", "The ground state's two gaps alone don't show whether spin–orbit coupling has inverted the bands.", "r²SCAN+rVV10 puts Cu's and Ag's filled d levels too high, so such a compound's gap is typically 0.6 to 1.1 eV too narrow, and can close."], "caution": "Some of these results are doubtful; see the notes after them.", "values": {"host_band_gap_eV": 0.8, "stable_charges": [0, -1], "transition_levels": [{"charges": "0/-1", "above_valence_band_eV": 0.04, "below_conduction_band_eV": 0.76, "kind": "shallow acceptor"}], "formation_energy_with_fermi_level_at_valence_band_top_eV": {"0": 2.83, "-1": 2.87}, "formation_energy_with_fermi_level_in_mid_gap_eV": 2.47, "growth_for_these_energies": {"favours_the_defect": "most", "chemical_potentials_from_elements_at_0_K_eV": {"N": -1.03, "Se": -0.51}, "in_equilibrium_with": ["the phases into which the crystal would decompose, in its place", "elemental Ge", "N₂ gas at 1000 K and 1 bar", "solid GeTe from Alexandria", "solid Cu₅Ge₂Se₇ (structure by analogy)", "solid Cu₃GeTe₄ (structure by analogy)"]}}, "structure": {"cell": {"a": 8.29, "b": 8.259, "c": 6.937, "beta": 125.91}, "sites": [["Cu", "4b", 0, 0.2365, 0], ["Cd", "2a", 0.4921, 0, 0.4749], ["Ge", "2a", 0.978, 0, 0.4824], ["Te", "2a", 0.3632, 0, 0.7678], ["Se", "2a", 0.8868, 0, 0.7536], ["Se", "4b", 0.3545, 0.2704, 0.2157]], "relaxed_in": "r²SCAN+rVV10", "starting_structure": "a calculated one from the Open Quantum Materials Database"}, "ground_state": {"method": "r²SCAN+rVV10", "program": "our DFT code", "energy_above_hull_meV_per_atom": 17, "magnetic_order": "none"}, "notes_on_the_results": {"notes": ["Aligned by the mean electrostatic potential, HSE06's valence-band top lies 0.48 eV below r²SCAN+rVV10's, and its conduction-band bottom 0.17 eV above r²SCAN+rVV10's, whose gap is 0.15 eV with the supercell's settings. These values leave out spin–orbit coupling, which narrows the ground state's gap by 0.07 eV. Unless it is said below, a deep level stays put while those edges move, so its depth changes by that edge's shift.", "The level (0/−1) is shallow: no deeper state of its hole was found by a search that began in PBEsol, and a hydrogen-like model with a calculated band mass of 0.51 free-electron masses binds it by roughly 0.041 eV.", "At a charge of −1, it has 1 Ge at 1.84 Å, 2 Cu at 1.96 Å and 1 Cd at 2.21 Å, where Se had 2 Cu at 2.40 Å, 1 Ge at 2.40 Å and 1 Cd at 2.65 Å.", "These energies put the crystal 17 meV per atom above its competing phases of other formulas, which is within the functional's error, so it is taken as level with them, which narrows the chemical potentials' range or fixes them.", "With the Fermi level at the valence-band top, the formation energy is 5.61 eV at a charge of +1. By these runs that charge is never stable, and in a larger cell the defect may not keep it."]}, "run_times": {"this_property": ["Our DFT code, r²SCAN single point, 2 runs (8 atoms): 12 s (60 k-points) and 26 s (200 k-points) on 4 vCPUs (AMD EPYC).", "Our DFT code, r²SCAN single point with band energies (8 atoms, 128 k-points, bands at 172 k-points): 19 s on 16 vCPUs (AMD EPYC).", "Our DFT code, r²SCAN single point with band energies (8 atoms, 128 k-points, bands at 15 k-points): 20 s on 4 vCPUs (AMD EPYC).", "Our DFT code, HSE06 single point with band energies, 2 runs (8 atoms, 75 k-points): 2.6 min (bands at 5 k-points) and 2.8 min (bands at 3 k-points) on 16 vCPUs (AMD EPYC).", "Our DFT code, HSE06 single point (8 atoms, 75 k-points): 73 s on 16 vCPUs (AMD EPYC).", "Our DFT code, r²SCAN single point with band energies (8 atoms, 100 k-points, bands at 4 k-points): 16 s on 4 vCPUs (AMD EPYC).", "Our DFT code, r²SCAN DFPT permittivity and Born charges with their ground state (8 atoms, 45 k-points): 3.2 min on 16 vCPUs (AMD EPYC).", "Our DFT code, r²SCAN DFPT Γ-point phonons with their ground state (8 atoms, 45 k-points): 16 min on 16 vCPUs (AMD EPYC).", "pydefect, finite-size charge corrections, 10 runs: 2 to 3 s each on 4 vCPUs (AMD EPYC), summing to 22 s.", "Its runs, timed or not, include those on the perfect crystal, and any on an element, but not those behind its hull of competing phases."]}}